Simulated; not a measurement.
{"formula": "Cs2Mg3NpF12", "space_group": "R-3m", "property": "band gap", "method": {"name": "HSE06, without phonons or spin–orbit coupling", "program": "dft", "known_error": "We have no test on such magnets, and in our tests on four magnetic dioxides of actinides HSE06 missed the measured gap by 0.3 eV on average."}, "notes": ["Whether the gap is direct is judged in the zone of the magnetic cell, which is twice as large as the crystal's primitive cell and folds its bands.", "Spin–orbit coupling, which is left out, splits a partly filled f shell, and may change this gap markedly.", "The remaining notes are on the crystal's structure and ground state.", "A partly filled 5f shell has several states in r²SCAN, and a calculation can end in one that is up to 0.1 eV per atom above the lowest, with another gap and another ranking of the magnetic orders.", "The ground state's moments on neptunium are the spins alone, without the orbital moments that spin–orbit coupling brings. The real moments on neptunium, and their order, may be quite different, or they may vanish.", "r²SCAN puts the filled 5f levels of neptunium too high and the empty ones too low, so the real gap may be much wider than r²SCAN's, as it was by 1.5 to 2 eV in our tests of three dioxides.", "r²SCAN can choose the wrong magnetic order, or give one to a crystal that really has none."], "caution": "Some of these results are doubtful; see the notes after them.", "values": {"band_gap_eV": 4.18, "gap_type": "direct", "least_direct_gap_eV": 4.18, "band_gap_with_spin_orbit_eV": null}, "structure": {"cell": {"a": 7.423, "c": 18.601}, "sites": [["Cs", "6c", 0, 0, 0.3985], ["Mg", "9d", 0.5, 0, 0.5], ["Np", "3a", 0, 0, 0], ["F", "18h", 0.1261, 0.8739, 0.1694], ["F", "18h", 0.1489, 0.8511, 0.9437]], "relaxed_in": "r²SCAN", "starting_structure": "a calculated one from the Alexandria database"}, "ground_state": {"method": "r²SCAN", "program": "dft", "energy_above_hull_meV_per_atom": 30, "band_gap_eV": 1.98, "band_gap_with_spin_orbit_eV": 1.78, "magnetic_order": "antiferromagnetic", "kind_of_order_is_decided_in_this_method": false}, "notes_on_the_results": {"notes": ["HSE06's state is the lower of two that were found with the d or f orbitals filled differently, by 8 meV per atom.", "HSE06 with spin–orbit coupling isn't set up here for magnets. The change that the coupling makes in r²SCAN would leave a gap of 3.98 eV, but what it does to this partly filled shell there needn't hold in HSE06.", "The remaining notes are on the crystal's structure and ground state.", "The ground state's band edges weren't searched for again with spin–orbit coupling, so its gap with that may be too wide.", "Its orders lie further apart than couplings of spins could put them, mostly by their fillings of the 5f orbitals, so the order is in doubt."]}, "run_times": {"this_property": ["HSE06 single point with band energies, 2 runs (36 atoms, 15 k-points, bands at 5 k-points, spin-polarised): 12 min each on 32 vCPUs (Intel Xeon).", "PBEsol+U single point, 2 runs (36 atoms, 4 k-points, spin-polarised): 17 to 61 s each on 4 vCPUs (Intel Xeon).", "PBEsol+U single point (36 atoms, 4 k-points, spin-polarised): 73 s on 16 vCPUs (Intel Xeon).", "PBEsol+U search for the lowest filling of the orbitals (36 atoms, 4 k-points, spin-polarised, light settings): 5.1 min on 4 vCPUs (Intel Xeon).", "Together these used 13 vCPU-hours."]}}